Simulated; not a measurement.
{"formula": "CaPt3Si", "space_group": "I4mm", "property": "relaxed structure and formation energy", "method": {"name": "r²SCAN", "program": "our DFT code", "known_error": "On alloys and other crystals with few anions or none in our tests, it missed measured formation enthalpies by 0.05 eV per atom and volumes by 1.5% on average. Its competing phases and elements may have used one too. Put on one zero, their energies agreed within 0.13 meV per atom in nine of ten, but about one magnetic run in fifty ended in another state."}, "notes": ["A learned potential took the relaxation's first steps, and DFT finished it. No distortion of lower symmetry was looked for, except any that an order of spins or orbitals brings, so the crystal may be unstable against one.", "The values with spin–orbit coupling rest on a further run, with no atom moved. All the others leave it out. In our tests on six compounds, our DFT code and VASP differed by 0.01 eV per atom on average in the coupling's effect on the formation energy.", "The hull is built from a list of measured and predicted phases of these elements, in the same method. Most of those were relaxed by a learned potential and then loosely by DFT, which in a few left the potential's cell as it was.", "In our tests the cohesive energies of 22 transition metals missed by 0.4 eV per atom on average, and a compound carries its elements' errors in proportion.", "The states at the Fermi level are averaged over about 0.1 eV.", "A label such as Pt1 counts that element's sites, in the structure's order.", "The formation energy is relative to fcc Ca, fcc Pt and diamond Si.", "Our list of phases has no other structure of this formula, so none was compared."], "values": {"formation_energy_eV_per_atom": -1.016, "energy_above_hull_meV_per_atom": 0, "cohesive_energy_eV_per_atom": 5.77, "band_gap_eV": 0.0, "states_at_fermi_level_per_eV_per_atom": 0.21, "unenhanced_sommerfeld_coefficient_mJ_per_K2_per_mol_of_atoms": 0.5, "density_g_per_cm3": 12.21, "volume_Å3_per_atom": 17.78, "magnetic_order": "none", "formation_energy_with_spin_orbit_eV_per_atom": -0.979, "band_gap_with_spin_orbit_eV": 0.0, "states_at_fermi_level_with_spin_orbit_per_eV_per_atom": 0.22, "dimensions_of_bonding": 3, "is_polar": true, "nearest_neighbours_Å": {"Pt–Si": 2.25, "Ca–Pt": 2.98}, "neighbours": {"Ca": "12 Pt (4 at 2.98, 4 at 3.35 and 4 at 3.42 Å) and 4 Si at 3.20 Å", "Pt1": "1 Si at 2.25 Å, 4 Pt at 2.79 Å and 4 Ca at 2.98 Å", "Pt2": "2 Si at 2.38 Å (117° apart), 6 Pt (2 at 2.79 and 4 at 2.86 Å) and 4 Ca (2 at 3.35 and 2 at 3.42 Å)", "Si": "5 Pt (1 at 2.25 and 4 at 2.38 Å) and 4 Ca at 3.20 Å"}, "lowest_mixture_of_other_formulas": [{"formula": "Ca3Pt23Si11", "space_group": "Fm-3m", "share_of_atoms": 0.435, "formation_energy_eV_per_atom": -0.909, "structure_is_by_analogy": true}, {"formula": "CaPt2", "space_group": "Fd-3m", "share_of_atoms": 0.282, "formation_energy_eV_per_atom": -1.024, "structure_is_from": "the Materials Project"}, {"formula": "CaPt2Si", "space_group": "Cmcm", "share_of_atoms": 0.282, "formation_energy_eV_per_atom": -1.082, "structure_is_from": "our own calculations"}], "energy_above_that_mixture_meV_per_atom": -26}, "structure": {"cell": {"a": 4.048, "c": 10.847}, "sites": [["Ca", "2a", 0, 0, 0], ["Pt", "2a", 0, 0, 0.4239], ["Pt", "4b", 0, 0.5, 0.2464], ["Si", "2a", 0, 0, 0.6312]], "relaxed_in": "r²SCAN", "before_relaxation": {"source": "a guess, made by putting other elements into another crystal's structure, and relaxing or resizing it with learned potentials", "space_group": "I4mm", "cell": {"a": 4.038, "c": 10.935}, "sites": [["Ca", "2a", 0, 0, 0], ["Pt", "2a", 0, 0, 0.4276], ["Pt", "4b", 0, 0.5, 0.2489], ["Si", "2a", 0, 0, 0.6338]]}}, "notes_on_the_results": {"notes": ["The relaxed crystal is itself among the listed phases, one built by analogy with a form of CaPt₃P.", "No lower state came from starting with parallel spins.", "Its electrons could fill whole bands, but these overlap the next by at least 1.32 eV."]}, "run_times": {"relaxation_and_ground_state": ["The learned potential PET-MAD, first guess at the structure, which DFT may not use (5 atoms): 10 s on 4 vCPUs (Intel Xeon).", "Our DFT code, r²SCAN single point, 5 runs (5 atoms): from 7 s (400 k-points, light settings) to 14 s (972 k-points) on 4 vCPUs (AMD EPYC), summing to 54 s.", "Our DFT code, r²SCAN relaxation (5 atoms, 512 k-points, 5 steps): 17 s on 4 vCPUs (AMD EPYC).", "Our DFT code, r²SCAN single point with band energies (5 atoms, 512 k-points, bands at 210 k-points): 24 s on 4 vCPUs (AMD EPYC).", "Our DFT code, r²SCAN single point with density of states (5 atoms, 243 k-points, 1,944-point k-mesh for the density of states): 16 s on 4 vCPUs (AMD EPYC).", "Our DFT code, r²SCAN+SOC single point with density of states (5 atoms, 243 k-points, 1,944-point k-mesh for the density of states): 26 s on 16 vCPUs (AMD EPYC).", "Together these used 15 vCPU-minutes."]}}